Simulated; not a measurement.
{"formula": "TiCuGa2", "space_group": "P4/mmm", "property": "electric field gradients and quadrupole couplings", "method": {"name": "r²SCAN", "program": "dft", "known_error": "In our tests on 74 crystals, 83 quadrupole couplings of various elements lay typically 10% from the measured ones, and within 25% four times in five, though small ones can be far off."}, "notes": ["The gradients are for atoms at rest. Vzz is the tensor's principal value of largest size. A coupling is the size of eQVzz/h, for the isotope's tabulated quadrupole moment Q (Stone, IAEA, INDC(NDS)-0833, 2021)."], "caution": "Some of these results are doubtful; see the notes after them.", "values": {"sites": {"Ti": {"Vzz_1e21_V_per_m2": 0.5, "asymmetry": 0.0, "isotope": "49Ti", "quadrupole_coupling_size_MHz": 3.0, "highest_NQR_line_MHz": 0.643}, "Cu": {"Vzz_1e21_V_per_m2": 2.78, "asymmetry": 0.0, "Vzz_axis": "along c", "isotope": "63Cu", "quadrupole_coupling_size_MHz": 14.8, "highest_NQR_line_MHz": 7.38}, "Ga": {"Vzz_1e21_V_per_m2": 7.69, "asymmetry": 0.46, "isotope": "69Ga", "quadrupole_coupling_size_MHz": 31.8, "highest_NQR_line_MHz": 16.4}}}, "structure": {"cell": {"a": 3.898, "c": 3.752}, "sites": [["Ti", "1a", 0, 0, 0], ["Cu", "1c", 0.5, 0.5, 0], ["Ga", "2e", 0, 0.5, 0.5]], "relaxed_in": "r²SCAN", "starting_structure": "a calculated one from the Open Quantum Materials Database"}, "ground_state": {"method": "r²SCAN", "program": "dft", "energy_above_hull_meV_per_atom": 0, "magnetic_order": "none"}, "notes_on_the_results": {"notes": ["By Löwdin's projections, Cu's d orbitals hold 9.69 electrons, and dxy + dx²−y² − (dxz + dyz)/2 − dz² is −0.02, with z along the axis of Vzz. These counts move charge from anions to cations, so they compare only between sites with like neighbours, and to about 0.03 electron. A positive imbalance makes Vzz more positive, but uneven p orbitals, which aren't counted, often outweigh it.", "At Ti and Ga, a coarser mesh of k-points may change the gradient by up to a quarter, or by 0.04 × 10²¹ V/m² where it is small."]}, "run_times": {"this_property": ["r²SCAN single point with electric field gradients (4 atoms, 16,800 k-points): 78 s on 16 vCPUs (AMD EPYC).", "r²SCAN single point with electric field gradients (4 atoms, 6,750 k-points): 29 s on 4 vCPUs (AMD EPYC).", "r²SCAN single point (4 atoms, 3,456 k-points): 23 s on 4 vCPUs (AMD EPYC).", "Together these used 24 vCPU-minutes."]}}